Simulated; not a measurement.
{"formula": "Mg2SiSe4", "space_group": "Pnma", "property": "point defect", "of": {"defect": "interstitial Se"}, "method": {"name": "r²SCAN supercell at one k-point, searched from several starting structures in PBEsol, corrected for its size, and set against HSE06's band edges", "program": "VASP 6.6.1, with our DFT code for the band edges and the permittivity, and pydefect 0.10.1 for the correction", "known_error": "This sort of defect wasn't checked systematically, but donors' levels deeper than 0.1 eV were 0.4 eV from measured ones on average, and anion vacancies' 0.6 eV; formation energies were 0.5 eV off for Schottky and Frenkel pairs, nearly all in halides, and a like calculation of neutral oxygen vacancies was 0.8 eV off."}, "notes": ["Charges from +6 to −2 were calculated, in a supercell of 56 atoms whose images lie 10.0 Å apart. There, at one mean-value k-point, away from Γ, VASP relaxed 29 defect structures with PBEsol, and then, with r²SCAN, the best at each charge that the defect held. A relaxation stops, often at its first step in the second functional, once it is predicted to gain under 4 meV more in the first or 8 meV in the second, and that gain is counted. One that runs out of steps may have up to 50 meV left. The size correction (after Kumagai and Oba) uses a static permittivity of 9.4 to 10.7 by axis.", "The remaining notes are on the crystal's structure and ground state.", "The gap in r²SCAN is typically 20 to 30% too narrow, by our tests."], "caution": "Some of these results are doubtful; see the notes after them.", "structure": {"cell": {"a": 13.405, "b": 7.831, "c": 6.254}, "sites": [["Mg", "4a", 0, 0, 0], ["Mg", "4c", 0.2318, 0.25, 0.4939], ["Si", "4c", 0.4111, 0.25, 0.9045], ["Se", "4c", 0.0677, 0.25, 0.7431], ["Se", "4c", 0.4076, 0.25, 0.2646], ["Se", "8d", 0.1673, 0.5212, 0.2491]], "relaxed_in": "r²SCAN", "starting_structure": "a calculated one from the Materials Project"}, "values": {"host_band_gap_eV": 3.07, "stable_charges": [2, 1, 0, -2], "transition_levels": [{"charges": "+2/+1", "above_valence_band_eV": 0.36, "below_conduction_band_eV": 2.71}, {"charges": "+1/0", "above_valence_band_eV": 0.5, "below_conduction_band_eV": 2.57}, {"charges": "0/-2", "above_valence_band_eV": 2.47, "below_conduction_band_eV": 0.59}], "formation_energy_with_fermi_level_at_valence_band_top_eV": {"+4": 1.44, "+3": 1.16, "+2": 0.79, "+1": 1.14, "0": 1.64, "-1": 4.38, "-2": 6.59}, "formation_energy_with_fermi_level_in_mid_gap_eV": 1.64, "growth_for_these_energies": {"favours_the_defect": "most", "chemical_potentials_from_elements_at_0_K_eV": {"Se": 0.0}, "in_equilibrium_with": ["elemental Se"]}, "opposite_growth": {"chemical_potentials_from_elements_at_0_K_eV": {"Se": -0.85}, "in_equilibrium_with": ["elemental Si", "solid MgSe from the Materials Project"], "adds_to_formation_energy_eV": 0.85}, "unpaired_electrons": {"+2": 0, "+1": 1, "0": 0, "-2": 0}, "capture_of_a_carrier": {"charge_before": -2, "captures": "hole", "zero_phonon_line_eV": 2.2, "relaxation_energy_eV": 0.67, "mean_phonon_energy_meV": 21, "huang_rhys_factor": null, "classical_barrier_to_nonradiative_capture_eV": 0.89, "emission_peak_if_radiative_eV": 1.54, "emission_width_at_300_K_eV": 0.45}}, "ground_state": {"method": "r²SCAN", "program": "our DFT code", "energy_above_hull_meV_per_atom": 0, "magnetic_order": "none"}, "notes_on_the_results": {"notes": ["Aligned by the mean electrostatic potential, HSE06's valence-band top lies 0.35 eV below r²SCAN's, and its conduction-band bottom 0.11 eV above r²SCAN's, whose gap is 2.61 eV with the supercell's settings. Unless it is said below, a deep level stays put while those edges move, so its depth changes by that edge's shift.", "The level (0/−2) takes more than one electron at once (negative U), and there the charge −1 lies 0.27 eV higher.", "At a charge of −2, it has 1 Si at 2.30 Å and 1 Mg at 2.58 Å. At a charge of 0, it has 1 Se at 2.29 Å and 2 Mg at 2.56 to 2.61 Å, and one Se atom has moved 1.1 Å away from it. At a charge of +1, with one unpaired electron and 53% of the atoms' spin on one Se, it has 2 Se at 2.42 to 2.67 Å and 1 Mg at 2.53 Å, and one Se atom has moved 0.7 Å away from it. At a charge of +2, it has 3 Se at 2.48 to 2.69 Å and 1 Mg at 2.65 Å.", "At a charge of +4 it or the atoms near it can rearrange, but the best such structure that was found misses being stable by 0.65 eV where it comes nearest: it has 2 Se at 2.41 Å and 1 Mg at 2.62 Å, and one Se atom has moved 1.0 Å away from it.", "At a charge of −2 the defect can capture a hole from the valence-band top, which frees 2.20 eV. The atoms then move, by 16.5 amu^½ Å in mass-weighted distance, and give 0.67 eV to phonons, so the emission peaks at 1.54 eV. Of that relaxation, 0.06 eV is the correction for the cell's size, mostly for the ions' polarisation beyond it. The motion and its forces are only those within the cell. By the forces that set off that motion, the phonons' mean energy is 21 meV, and so the Huang–Rhys factor is 32. That makes the band 0.28 eV wide at half its height in the cold, and 0.45 eV at 300 K. The two states' parabolas cross 0.89 eV up, which is the classical barrier to capture without light. Any error in HSE06's gap passes into these energies. This capture is at the level (−1/−2), 2.20 eV above the valence-band top and 0.86 eV below the conduction-band bottom. That isn't among the levels above, since the state at a charge of −1 misses being stable by 0.27 eV where it comes nearest. In that state, with one unpaired electron and 80% of the atoms' spin on two Se, it has 2 Mg at 2.54 Å and 2 Se at 2.69 to 3.07 Å, and one Se atom has moved 1.3 Å away from it. Stiff modes rule the phonons' mean energy, and far softer ones the atoms' motion, so that Huang–Rhys factor can't be trusted. In our tests in GaN, this method's emission peaks were 0.15 to 0.9 eV too low.", "With the Fermi level at the valence-band top, the formation energy is 2.68 eV at a charge of +5. By these runs that charge is never stable, and in a larger cell the defect may not keep it.", "The size correction reaches 2.7 eV, so the energy at a charge of +4 and +3 is less sure. The charge +1 is stable by only 0.07 eV, which is within this method's error, so it may not be stable at all. Each charge's spin was chosen in PBEsol, at a k-point that splits degenerate levels, so a higher one may be the true one. Only its likeliest places were calculated, so a lower one may have been missed. Only the nearest neighbours are listed, so longer bonds may be left out. HSE06 often makes so wide a gap too narrow, by a few tenths of an eV or, in the widest, by over 2 eV, so levels may lie further from one edge or both than is given, and one just inside the true gap may be missed. The edges' error also passes into the formation energies of charged states, and of those with a shallow or localised carrier."]}, "run_times": {"this_property": ["Our DFT code, r²SCAN single point (28 atoms, 18 k-points): 23 s on 4 vCPUs (AMD EPYC).", "Our DFT code, HSE06 single point (28 atoms, 18 k-points): 1.9 min on 32 vCPUs (AMD EPYC).", "Our DFT code, r²SCAN single point with band energies (28 atoms, 32 k-points, bands at 4 k-points): 14 s on 16 vCPUs (AMD EPYC).", "Our DFT code, r²SCAN DFPT Γ-point phonons, permittivity and Born charges with their ground state (28 atoms, 24 k-points, further k-points of its own for the field's response): 3.7 min on 16 vCPUs (AMD EPYC).", "pydefect, finite-size charge corrections, 33 runs: 2 to 3 s each on 4 vCPUs, summing to 82 s.", "Its runs, timed or not, include those on the perfect crystal, and any on an element, but not those behind its hull of competing phases."]}}